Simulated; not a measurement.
{"formula": "BiSc5Te4", "space_group": "Immm", "property": "Bader charges", "method": {"name": "r²SCAN+rVV10, with Bader's analysis of the density", "program": "our DFT code", "known_error": "In our tests on over 100 crystals, our DFT code's and VASP's mean charges of an element differed by 0.01 e in the median, and by about 0.3 e at most, in perchlorates, where our DFT code's match a calculation with all the electrons."}, "notes": ["A Bader charge is not an oxidation state: in a salt it's usually smaller, and in an alloy it also counts how the atoms share the space.", "Our own script averages the atoms' charges, and gives any maximum of the density on a bond between two like atoms of a non-metal or metalloid to those atoms.", "Electrons between the atoms, as in an electride, count as an atom's unless the density has a maximum there.", "The values leave out spin–orbit coupling."], "structure": {"cell": {"a": 4.159, "b": 5.881, "c": 20.826}, "sites": [["Bi", "2a", 0, 0, 0], ["Sc", "2d", 0.5, 0, 0.5], ["Sc", "4j", 0.5, 0, 0.1007], ["Sc", "4j", 0.5, 0, 0.3], ["Te", "4i", 0, 0, 0.2006], ["Te", "4i", 0, 0, 0.3997]], "relaxed_in": "r²SCAN+rVV10", "starting_structure": "a calculated one from the Alexandria database"}, "values": {"mean_charges_e": {"Bi": -1.62, "Sc": 1.52, "Te": -1.49}, "mean_basin_volumes_Å3": {"Bi": 39.6, "Sc": 12.6, "Te": 38.0}}, "ground_state": {"method": "r²SCAN+rVV10", "program": "our DFT code", "energy_above_hull_meV_per_atom": 61, "magnetic_order": "none"}, "run_times": {"this_property": ["Our DFT code, r²SCAN+rVV10 single point with Bader charges (10 atoms, 336 k-points): 12 s on 16 vCPUs (AMD EPYC)."]}}